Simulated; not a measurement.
{"formula": "Mn3ZnN", "space_group": "Pm-3m", "property": "altermagnetism and spin splitting", "method": {"name": "r²SCAN", "program": "dft", "known_error": "Its classing of a given order agreed with a second analysis for all 137 antiferromagnets in our tests, so it is as sure as the calculated order and structure."}, "notes": ["The remaining notes are on the crystal's structure and ground state.", "r²SCAN can give a metal moments that are too large, or that the real one lacks, and can choose the wrong order.", "r²SCAN's large moments on Mn made several metals' volumes over 5% too large in our tests."], "caution": "The crystal's structure or ground state is in some doubt; see the notes after the results.", "structure": {"cell": {"a": 3.942}, "sites": [["Mn", "3c", 0, 0.5, 0.5], ["Zn", "1a", 0, 0, 0], ["N", "1b", 0.5, 0.5, 0.5]], "relaxed_in": "r²SCAN", "starting_structure": "a measured one from the Crystallography Open Database"}, "values": {"is_altermagnet": false, "largest_spin_moment_within_a_sphere_μB": 3.02}, "measured": ["Measured: ordered moment 1 μB (cubic, for Mn, 4.2 K, Mn II site).", "Measured: ordered moment 0.617 μB (cubic, for Mn, 4.2 K, Mn I site)."], "ground_state": {"method": "r²SCAN", "program": "dft", "energy_above_hull_meV_per_atom": 0, "magnetic_order": "antiferromagnetic"}, "notes_on_the_results": {"notes": ["In the calculated order, spins are opposed in 1/4 of the Mn–Mn pairs at 2.79 Å and in half at 3.94 Å. The real crystal's pattern can be another.", "It isn't an altermagnet, since a translation takes one spin's atoms to the other's, which makes the two spins' bands the same at every k-point. None of the orders that were searched is one.", "The remaining notes are on the crystal's structure and ground state.", "In its magnetic order, a distortion strains the crystal by up to 1.1% and shifts atoms by up to 0.04 Å, which is averaged out in the structure that is given."]}}